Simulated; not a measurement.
{"formula": "Na2Sn3F8", "space_group": "P1", "property": "electric field gradients and quadrupole couplings", "method": {"name": "r²SCAN", "program": "dft", "known_error": "In our tests on 74 crystals, 83 quadrupole couplings of various elements lay typically 10% from the measured ones, and within 25% four times in five, though small ones can be far off."}, "notes": ["The gradients are for atoms at rest. Vzz is the tensor's principal value of largest size. A coupling is the size of eQVzz/h, for the isotope's tabulated quadrupole moment Q (Stone, IAEA, INDC(NDS)-0833, 2021). A site's number counts its element's sites in the structure's order.", "Spin–orbit coupling is left out, which can move the gradients at and beside Sn. In our tests it moved some heavy elements' by next to nothing, and Bi's in Bi₂Se₃ by over half.", "The remaining notes are on the crystal's structure and ground state.", "The gap of a halide in r²SCAN is typically 25 to 35% too narrow, by our tests."], "structure": {"cell": {"a": 4.434, "b": 5.877, "c": 9.029, "alpha": 76.82, "beta": 80.81, "gamma": 86.52}, "sites": [["Na", "1a", 0, 0, 0], ["Na", "1a", 0.1915, 0.5728, 0.8044], ["Sn", "1a", 0.4407, 0.3808, 0.14], ["Sn", "1a", 0.631, 0.1359, 0.6701], ["Sn", "1a", 0.9173, 0.7377, 0.4162], ["F", "1a", 0.3775, 0.6976, 0.9917], ["F", "1a", 0.4468, 0.2236, 0.9519], ["F", "1a", 0.5101, 0.7271, 0.5638], ["F", "1a", 0.7064, 0.9121, 0.2322], ["F", "1a", 0.9078, 0.3926, 0.0517], ["F", "1a", 0.9153, 0.9011, 0.787], ["F", "1a", 0.9428, 0.0657, 0.4702], ["F", "1a", 0.9361, 0.3789, 0.6839]], "relaxed_in": "r²SCAN", "starting_structure": "a calculated one from the Alexandria database"}, "values": {"sites": {"Na1": {"Vzz_1e21_V_per_m2": -0.84, "asymmetry": 0.77, "Vzz_axis": "at 35° to its shortest bond (to F)", "isotope": "23Na", "quadrupole_coupling_size_MHz": 2.12, "highest_NQR_line_MHz": 1.16}, "Na2": {"Vzz_1e21_V_per_m2": -0.88, "asymmetry": 0.56, "Vzz_axis": "towards a neighbouring F", "isotope": "23Na", "quadrupole_coupling_size_MHz": 2.21, "highest_NQR_line_MHz": 1.16}, "Sn1": {"Vzz_1e21_V_per_m2": -24.1, "asymmetry": 0.3}, "Sn2": {"Vzz_1e21_V_per_m2": -26.2, "asymmetry": 0.35}, "Sn3": {"Vzz_1e21_V_per_m2": -23.8, "asymmetry": 0.4}, "F1": {"Vzz_1e21_V_per_m2": 7.69, "asymmetry": 0.28}, "F2": {"Vzz_1e21_V_per_m2": 8.27, "asymmetry": 0.12}, "F3": {"Vzz_1e21_V_per_m2": 7.85, "asymmetry": 0.32}, "F4": {"Vzz_1e21_V_per_m2": 6.32, "asymmetry": 0.19}, "F5": {"Vzz_1e21_V_per_m2": 6.77, "asymmetry": 0.09}, "F6": {"Vzz_1e21_V_per_m2": 7.98, "asymmetry": 0.34}, "F7": {"Vzz_1e21_V_per_m2": 8.2, "asymmetry": 0.64}, "F8": {"Vzz_1e21_V_per_m2": 7.51, "asymmetry": 0.37}}}, "ground_state": {"method": "r²SCAN", "program": "dft", "energy_above_hull_meV_per_atom": 66, "magnetic_order": "none"}, "run_times": {"this_property": ["r²SCAN single point with electric field gradients (13 atoms, 192 k-points): 8 s on 16 vCPUs (AMD EPYC)."]}}